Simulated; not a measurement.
{"film": "amorphous In–Ga–Zn oxide (In:Ga:Zn = 5:1:3)", "defect": "one H in an oxygen vacancy", "method": "Plane-wave PAW DFT in VASP 6.6.1, with the potentials In_d, Ga_d_GW, Zn, O and H, at 450 eV, in a periodic amorphous cell of about 72 metal atoms, made self-consistent at the one k-point (¼, ¼, ¼). Each run begins with a rough one in PBEsol, which in a charged cell gives a BRMIX warning, as it starts from neutral atoms. Every run is a single point at a structure that r²SCAN relaxed in our DFT code, in a cell that a learned potential had quenched. A defect's structure is a minimum from a search about one site. It needn't be the lowest there, nor its charge the stable one. The cell has one defect for about 100 O, and a uniform background cancels any charge. Its O are matched to the perfect film's by the least movement, which also names any vacant site, and a distance from the defect is from the nearest of that site and its H. r²SCAN and LAK are meta-GGAs, and HSE06 is a screened hybrid. A shift is a core electron's binding energy, as XPS sees it, less its element's mean in the perfect cell. An initial-state shift has no hole, and is that of the depth of r²SCAN's 1s level, for the metals too. A shift with the hole comes from the cost in total energy of taking an electron from one atom's O 1s, In 3d, Ga 2p or Zn 2p shell and out of the cell, while the valence electrons relax, without spin, and the atoms and the other core electrons are held. That cost less the 1s level's depth is set against its mean over eight O, or two atoms of that metal, drawn at random from the perfect cell, and the difference is added to the initial-state shift. A defect's cell is aligned with the perfect one on the levels of the half of the atoms that lie furthest from the defect. The atoms described are any hydroxyl's O, the nearest metal to any H on metal and, where electrons are trapped, the nearby metal or pair of metals whose spheres gain most s electrons in r²SCAN. Beside an H, those must also match the metals that hold the electrons in our DFT code. If that leaves no O or no metal, the most changed one is added, which is that within 4 Å whose 1s level the defect moves most, up or down. In, Ga and Zn count as bonded to O within 2.65, 2.35 and 2.5 Å, and to H within 2.45, 2.2 and 2.25, and H to O within 1.3.", "film's_making": "The film is modelled by 6 cubic, periodic and stoichiometric cells of 168 atoms, with no surface and no hydrogen of their own. A learned potential cooled each from a melt, at 10 K/ps from 1,900 to 700 K, at no pressure. 2 more of this film's cells were dropped for beginning to crystallise. r²SCAN relaxed the cells to zero pressure, though a cube keeps a shear stress of about 1 GPa, and aged them: it put a vacancy (neutral, and +2) or a proton at each O, or a hydride beside each metal atom, relaxed, undid that and relaxed again, and kept any form that was over 0.04 eV lower with no O–O or metal–metal bond. A wider search can still find lower ones. A sputtered or ALD film isn't made so, and its structure may differ.", "known_errors": "An initial-state shift can have the wrong sign beside a defect: in our first 450 or so defects, r²SCAN's hole added 0.4 to 1.0 eV at a hydroxyl, and took 0.3 to 1.0 eV from a metal with trapped electrons, 0.2 ± 0.1 from a hydride's metal and 0.1 ± 0.2 from an O beside a vacancy. Beside a charged defect that was alone, with no free carriers, the shifts would be roughly 0.2 eV higher for each positive charge and lower for each negative one, which can be 100% of them, and that isn't added. The few drawn atoms leave the zero of the shifts with a hole unsure by about 0.04 eV, or 8% of a shift of 0.5 eV. In five defects' cells, a cutoff of 600 eV or four k-points moved r²SCAN's shifts by at most 0.01 eV, or 2% of their mean size. Between gases, such shifts were within about 5% of those of PySCF with all electrons, though each metal had only two or three gases. No larger cell was tried, and no second code has repeated a film.", "lab_check": "Against hydroxyls' measured O 1s shifts in eight crystalline hydroxides and oxyhydroxides, r²SCAN's were 14% (0.16 eV) off on average, mostly too small, which passes our bar of 25%. LAK's and HSE06's were 12% off. In amorphous InGaZnO₄, ZnGa₂O₄ and ZnAl₂O₄, seven separations of O 1s from a metal's line, less the same in that metal's own oxide, were 92% (0.23 eV) off in r²SCAN, which misses that bar, though the sources themselves scatter by 0.1 to 0.3 eV. The shifts of metal–metal bonds in GaSe and InSe had the right sign and were 33% too small, but are too few for a test. No shift at a vacancy or a hydride was checked.", "series": "XPS shifts: single H atoms in oxygen vacancies in amorphous In–Ga–Zn oxide (In:Ga:Zn = 5:1:3)", "cell": {"name": "cell 6, site 122", "atoms_with_no_defect": "In40 Ga8 Zn24 O96", "side_Å": 12.89, "film's_density_g/cm³": 6.31}, "charge": "+1", "hydrogen_is": "H on metal", "metals_about_the_vacant_site_in_the_perfect_film": "In2Zn2", "atoms_within_4_Å_of_the_defect_or_described_below,_by_their_numbers_in_this_cell,_xyz_in_Å": "the vacant site: -0.28 0.14 0.17; H 167: 0.00 0.00 0.00; Zn 52: 0.98 -0.44 1.26; In 16: 0.44 1.20 -1.57; In 6: -1.57 -1.32 -0.80; O 128: -1.26 2.43 -0.83; O 159: -1.49 0.22 -2.30; O 77: -3.03 0.09 0.17; O 126: 2.72 -0.56 0.31; Zn 53: -2.40 1.27 1.71; O 116: 0.22 -2.39 -1.61; O 76: -1.17 -2.58 0.83; O 131: 1.40 1.09 2.43; O 88: 2.07 2.25 -0.64; O 120: -1.72 0.02 3.01; O 151: 2.15 0.10 -2.47; In 31: 2.39 -1.92 -1.26; O 125: 0.91 -1.66 2.72; Zn 60: 2.84 1.40 1.03; Zn 62: -3.02 1.57 -1.40; In 23: -1.18 -1.97 2.88; O 102: -1.42 2.95 2.20; Zn 68: 0.34 -3.85 -0.23; In 25: 0.70 3.06 2.64; Zn 66: -1.57 3.90 0.46", "atoms": [{"line": "O 1s of atom 77", "is": "the most changed O within 4 Å", "neighbours_(and_how_many_O_each_metal_has)": "Ga at 1.92 Å (4 O), Zn at 2.04 Å (4 O), Zn at 2.16 Å (5 O), In at 2.25 Å (5 O)", "from_the_defect_Å": 2.76, "in_the_perfect_film": "Ga at 1.88 Å (4 O), Zn at 2.06 Å (4 O), Zn at 2.12 Å (5 O), In at 2.25 Å (6 O)", "moved_from_there_Å": 0.09, "initial-state_shift_in_r²SCAN_eV": 0.59, "of_which_the_change_from_the_perfect_film_eV": 0.32, "shift_with_the_hole_eV": {"r²SCAN": 0.54, "LAK": 0.57, "HSE06": 0.53}}, {"line": "Zn 2p of atom 52", "is": "the nearest metal to an H on metal", "neighbours": "O at 1.90, 1.97 and 1.99 Å; H at 1.66 Å; nearest metal Zn at 2.63 Å", "from_the_defect_Å": 1.66, "in_the_perfect_film": "O at 1.90, 1.90, 1.97 and 2.01 Å; nearest metal Zn at 2.63 Å", "moved_from_there_Å": 0.14, "initial-state_shift_in_r²SCAN_eV": 0.77, "of_which_the_change_from_the_perfect_film_eV": 0.86, "shift_with_the_hole_eV": {"r²SCAN": 0.41, "LAK": 0.38, "HSE06": 0.42}}], "other_atoms_within_4_Å": {"columns": "the atom (and its neighbours), its distance from the defect in Å, its initial-state shift in r²SCAN, and the change in that from the perfect film, in eV", "rows": ["In 16 (5 O and 1 H, was 6 O) 2.03 0.50 0.26", "In 6 (5 O and 1 H, was 6 O) 2.18 0.28 0.49", "O 128 (InGaZn2) 2.69 0.15 0.13", "O 159 (In4Zn) 2.76 0.07 0.27", "O 126 (In2Zn2) 2.79 -0.06 -0.04", "Zn 53 (4 O) 2.86 0.28 0.11", "O 116 (In3Zn) 2.89 0.13 0.03", "O 76 (In3Zn) 2.94 0.25 0.10", "O 131 (InZn3) 2.97 -0.05 0.11", "O 88 (In3Zn) 3.12 0.41 0.04", "O 120 (In2Zn) 3.19 -0.14 -0.03", "O 151 (In3Zn) 3.28 0.36 0.06", "In 31 (6 O) 3.32 -0.04 0.00", "O 125 (InZn3) 3.32 0.00 0.03", "Zn 60 (5 O) 3.33 -0.06 -0.04", "Zn 62 (5 O) 3.47 0.09 0.17", "In 23 (5 O) 3.55 0.07 0.01", "O 102 (In2Zn2) 3.65 -0.05 0.04", "Zn 68 (5 O) 3.87 0.05 -0.01", "In 25 (6 O) 3.95 -0.07 -0.04", "Zn 66 (5 O) 3.99 -0.21 0.06"]}, "initial-state_shifts_in_r²SCAN_of_the_cell's_95_O": {"mean_change_from_the_perfect_film_of_the_12_within_4_Å_eV": 0.09, "greatest_eV": {"here": 0.73, "at_the_same_sites_in_the_perfect_film": 0.65}, "number_over_+0.8_eV": {"here": 0, "at_the_same_sites_in_the_perfect_film": 0}}, "rough_addition_to_the_shifts_beside_the_defect_if_it_were_alone,_with_no_background_or_free_carriers,_as_a_point_charge_in_the_film's_calculated_static_permittivity_eV": 0.18, "mean_seconds_for_one_hole_on_16_vCPUs,_with_the_last_two_starting_from_r²SCAN's_orbitals": {"the start in PBEsol": 278, "r²SCAN": 384, "LAK": 516, "HSE06": 2527}, "run_times": ["r²SCAN ground state, with core levels and field gradients, in VASP, 2 runs (168 atoms): 766 to 837 s each on 16 vCPUs (AMD EPYC, Intel Xeon).", "single points with a core hole in r²SCAN, then LAK, then HSE06, in VASP, 2 runs (168 atoms): 3,648 to 3,763 s each on 16 vCPUs (AMD EPYC).", "LAK ground state, with core levels and field gradients, in VASP (168 atoms): 716 s on 16 vCPUs (Intel Xeon).", "HSE06 ground state, with core levels and field gradients, in VASP (168 atoms): 2,502 s on 16 vCPUs (AMD EPYC)."]}